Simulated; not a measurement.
{"formula": "TiRuGa", "space_group": "I4mm", "property": "altermagnetism and spin splitting", "method": {"name": "r²SCAN", "program": "dft", "known_error": "Its classing of a given order agreed with a second analysis for all 137 antiferromagnets in our tests, so it is as sure as the calculated order and structure."}, "notes": ["In the calculated order, spins are opposed in all of the Ru–Ti pairs at 2.63 Å and in none at 2.97 Å. The real crystal's pattern can be another.", "The remaining notes are on the crystal's structure and ground state.", "r²SCAN can give a metal moments that are too large, or that the real one lacks, and can choose the wrong order."], "caution": "The crystal's structure or ground state is in some doubt; see the notes after the results.", "structure": {"cell": {"a": 3.171, "c": 8.688}, "sites": [["Ti", "2a", 0, 0, 0], ["Ru", "2a", 0, 0, 0.3421], ["Ga", "2a", 0, 0, 0.6782]], "relaxed_in": "r²SCAN", "starting_structure": "a calculated one from the Alexandria database"}, "values": {"is_altermagnet": false, "largest_spin_moment_within_a_sphere_μB": 0.55}, "ground_state": {"method": "r²SCAN", "program": "dft", "energy_above_hull_meV_per_atom": 75, "magnetic_order": "antiferromagnetic", "kind_of_order_is_decided_in_this_method": false}, "notes_on_the_results": {"notes": ["It isn't an altermagnet, since a translation takes one spin's atoms to the other's, which makes the two spins' bands the same at every k-point. None of the orders that were searched is one.", "The remaining notes are on the crystal's structure and ground state.", "The magnetic order is undecided, since the lowest states are too close to rank with confidence."]}}